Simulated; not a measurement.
{"formula": "Rb3Na2GaF9", "space_group": "P-3m1", "property": "orbital make-up of the electronic states", "method": {"name": "r²SCAN, with Löwdin's projections of the states", "program": "our DFT code", "known_error": "In our tests on 61 crystals, our DFT code and VASP agreed within 0.05 eV on a centre and 1 point on a share nine times in ten, but another choice of orbitals often changes a share by 10 to 60% of itself, and typically moves a centre by 0.1 eV, or by 0.3 for an early metal's d and 0.7 for a metal's p."}, "notes": ["Our DFT code projects the states on free atoms' orbitals, made orthogonal by Löwdin's method, and our own script averages over energy, so counts and shares are approximate.", "A shell's centre is the mean energy of the middle 80% of its filled states, over all its element's atoms, and its marks are the means around their 10% and 90% points. Its count includes its share of the bonds, so a formally empty shell has one too.", "What a shell has below the lowest energy that is counted, as in the 2s bands of N, O and F, is left out, so its count can be short.", "Energies are from the Fermi level, and states are counted down to −12 eV, or −17 for Rb 4p and Ga 4s. A shell may have gaps between its marks, so its centre is a mean and needn't be a level. Weight in a distant band can pull a mark far out, and the centre too.", "Densities of states are of both spins, and are converged to about 5%, except beside narrow peaks and in dips. Those at the Fermi level are averaged over about 0.1 eV, so beside a steep edge they take in its tail.", "The empty d shell of Rb isn't projected on, though those of Ca, Sr and Ba are. So the other atoms' figures take in part of that weight, and can read up to about a fifth higher than they would beside one of those three.", "The rest of the states lies in shells that aren't named, such as most elements' outer s, or in no orbital, as between the atoms. Most metals' empty p shells aren't projected on, so their neighbours' counts and shares take in part of that weight.", "These states are calculated without spin–orbit coupling, which would split Rb 4p.", "The remaining notes are on the crystal's structure and ground state.", "r²SCAN can give a metal moments that are too large, or that the real one lacks, and can choose the wrong order."], "caution": "The crystal's structure or ground state is in some doubt; see the notes after the results.", "values": {"filled_shells": {"Rb 4p": {"electrons_per_atom": 6.0, "centre_eV": -6.78, "lower_mark_eV": -6.9, "upper_mark_eV": -6.6}, "Ga 4s": {"electrons_per_atom": 0.4, "centre_eV": -4.59, "lower_mark_eV": -4.7, "upper_mark_eV": -4.5}, "Ga 4p": {"electrons_per_atom": 0.6, "centre_eV": -2.71, "lower_mark_eV": -4.8, "upper_mark_eV": -2.1}, "F 2p": {"electrons_per_atom": 5.7, "centre_eV": -1.19, "lower_mark_eV": -2.8, "upper_mark_eV": -0.4}}, "states_at_the_fermi_level_per_eV_per_atom": 0.26, "mean_states_per_eV_per_atom_in_ranges_from_the_fermi_level": {"−1.5 to 0 eV": 1.67, "−0.3 to 0 eV": 0.37, "0 to 0.3 eV": 0.22, "0 to 1.5 eV": 0.044}, "shares_at_the_fermi_level_percent": {"F 2p": 99, "the rest": 1}, "states_at_the_fermi_level_per_eV_per_atom_of_its_element": {"Ga 4s": 0.0, "Ga 4p": 0.0, "F 2p": 0.43}}, "structure": {"cell": {"a": 5.918, "c": 7.549}, "sites": [["Rb", "1a", 0, 0, 0], ["Rb", "2d", "1/3", "2/3", 0.3288], ["Na", "2d", "1/3", "2/3", 0.8057], ["Ga", "1b", 0, 0, 0.5], ["F", "3e", 0.5, 0, 0], ["F", "6i", 0.1512, 0.8488, 0.6452]], "relaxed_in": "r²SCAN", "starting_structure": "a calculated one from the Alexandria database"}, "ground_state": {"method": "r²SCAN", "program": "our DFT code", "energy_above_hull_meV_per_atom": 36, "magnetic_order": "ferromagnetic", "kind_of_order_is_decided_in_this_method": false}, "notes_on_the_results": {"notes": ["Within 1.5 eV of the Fermi level the density of states, per eV and atom and averaged over about 0.1 eV, is highest (3.19) at −0.80 eV. It stays above half of that from −1.13 to −0.63 eV. Within 1.5 eV of the Fermi level it is lowest (0.000) at the upper end of that range.", "The remaining notes are on the crystal's structure and ground state.", "The magnetic order is undecided, since the lowest states are too close to rank with confidence.", "The ground state's Fermi level lies about 0.2 eV below a gap of about 7.2 eV, with 1 hole between them for every 15 atoms. The crystal's carriers and moments are those of holes in its anions' p bands. A functional without exact exchange spreads such holes too far, and so can a hybrid on the same symmetric structure. A real crystal would probably trap them, on single anions or in bonds between two, and not be a magnetic metal."]}, "run_times": {"this_property": ["Our DFT code, r²SCAN single point with density of states (15 atoms, 245 k-points, 1,521-point k-mesh for the density of states, spin-polarised): 41 s on 16 vCPUs (Intel Xeon)."]}}